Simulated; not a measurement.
{"conductor": "Al (fcc)", "boundary": "Σ5 (310)[001] symmetric tilt boundary", "disorientation_deg": 36.9, "series": ["The resistance of grain boundaries in Al (fcc): symmetric tilt about [001]", "The resistance of grain boundaries in Al (fcc): the misorientation of the (310) twin, on other planes through [001]", "The resistance of the Σ5 (310)[001] symmetric tilt boundary in cubic conductors"], "method": "Landauer transmission at zero bias between two semi-infinite perfect crystals, from plane-wave PAW DFT in our DFT code, in r²SCAN, PBEsol and LAK (the meta-GGA of Lebeda, Aschebrock and Kümmel), all on one structure. The junction's potential comes from a slab of 80 atoms, with about 15 Å or more of each crystal, k-points that span 38 Å or more, a Gaussian smearing of 0.1 eV and no search for lower electronic states. The program then solved that slab again with Fermi–Dirac occupations at 300 K, on k-points that it chose for an error of 1% in the resistance (119 inequivalent ones in r²SCAN, where the table of runs counts the first run's). Each crystal's potential comes from a bulk run of its own. The plane waves fade out smoothly around 300 eV in r²SCAN, 300 eV in PBEsol and 570 eV in LAK. The conductance per area, G, is averaged over the electrons' energies at 300 K, with the atoms at rest, and is summed over 739 inequivalent k-points in r²SCAN, which the program refined. With G₁ and G₂ the perfect crystals' ballistic conductances, the specific resistance is 1/G − (1/G₁ + 1/G₂)/2, a formula that takes the arriving electrons' directions to be randomised. 1 fΩ m² is 10⁻¹⁵ Ω m².", "structure_found_by": "The clean boundary is flat, ordered and at 0 K. 11,416 trials on interatomic potentials, ranked by the learned potential PET-MAD, proposed its forms. r²SCAN relaxed the best in a periodic bicrystal, whose boundaries are about 14 Å apart, and this is the lowest that ended soundly, or the simplest that ties with it. It was then set between two perfect crystals at r²SCAN's lattice, which were held at the offset of that bicrystal's grains, and r²SCAN relaxed the 21 Å between them again, in a slab with about 7 Å or more of each.", "tests": "On 15 ordered grain boundaries in 11 conductors, 25 Å of each crystal in the slab changed the resistance by at most 0.5%. Relaxing a region about 10 Å thicker around each of those boundaries changed its resistance by at most 2%. As a second code, SIESTA with TBtrans repeated 200 of our smaller ordered boundaries in PBEsol, on the same structures and by the same formula. Of those, 95 had a guest, and 183 were drawn at random. It gave no result on 2 more. Our DFT code's whole resistance differed from SIESTA's by a median 1.3%, and by at most 20%.", "lab_check": "This method missed its lab check. As a share of what measured polycrystals show for each boundary crossed, which is itself uncertain by up to twofold, the median resistance of clean coincidence boundaries was about 90% in Al, 20% in Cu and 20% in Ni. Against less certain measurements it was about 50% in Au and 80% in Mo. Aluminium's coherent twin resisted 9 times as much as in its one measurement, in each of two programs. Earlier studies by this method missed too, as real boundaries in bulk metals resisted more than the calculated ones.", "results": {"r²SCAN": {"specific_resistance_fOhm_m2": 0.349, "conductance_per_fOhm_m2": 0.9575, "perfect_crystal's_ballistic_conductance_per_fOhm_m2": 1.44, "percent_of_channels_reflected": 33.4, "program's_estimate_of_the_k_sum's_error_in_the_conductance_percent": 0.6}, "PBEsol": {"specific_resistance_fOhm_m2": 0.321, "conductance_per_fOhm_m2": 1.02, "perfect_crystal's_ballistic_conductance_per_fOhm_m2": 1.52, "percent_of_channels_reflected": 32.7, "program's_estimate_of_the_k_sum's_error_in_the_conductance_percent": 0.5}, "LAK": {"specific_resistance_fOhm_m2": 0.353, "conductance_per_fOhm_m2": 0.9413, "perfect_crystal's_ballistic_conductance_per_fOhm_m2": 1.41, "percent_of_channels_reflected": 33.2, "program's_estimate_of_the_k_sum's_error_in_the_conductance_percent": 0.5}}, "range_across_methods_as_percent_of_their_mean": 9.5, "resistivity_that_one_such_boundary_across_a_line_every_10_nm_would_add_uOhm_cm": {"r²SCAN": 3.49, "PBEsol": 3.21, "LAK": 3.53}, "copper_calculated_likewise": {"boundary": "Σ5 (310)[001] symmetric tilt boundary", "specific_resistance_fOhm_m2": {"r²SCAN": 0.153, "PBEsol": 0.152, "LAK": 0.157}, "this_boundary's_over_that": {"r²SCAN": 2.3, "PBEsol": 2.1, "LAK": 2.2}}, "the_boundary": {"about": "In r²SCAN, for the clean boundary in the periodic bicrystal. A bond joins atoms within 3.41 Å. An atom is disturbed if its neighbours lie, as a root mean square, over a tenth of the shortest bond from their places in either grain.", "lattice_constants_A": [3.995, 3.995, 3.995], "energy_J_m2": 0.631, "excess_volume_A3_per_A2": 0.43, "repeat's_area_A2": 25.2, "the_boundary's_plane_is": "a mirror", "disturbed_atoms_per_nm2": 23.8, "net_bonds_missing_per_nm2": 11.9, "shortest_distances_A": {"bicrystal": {"Al–Al": 2.57}, "bulk": {"Al–Al": 2.82}}}, "its_electrons": {"method": "r²SCAN", "percent_reflected_at_0.15_eV_below_the_Fermi_level_at_it_and_0.15_eV_above": [32, 34, 33]}, "structure": {"repeat_in_the_plane_A": [[3.9947, 0.0, 0.0], [0.0, 6.3161, 0.0]], "lower_crystal": {"fills_the_heights_below_A": 4.005, "vectors_A": [[-3.9947, 0.0, 0.0], [0.0, -6.3161, 0.0], [1.9973, -1.8948, 0.6316]], "atoms_A": [["Al", 2.996, 0.947, 6.847]]}, "atoms_between_A": [["Al", 2.996, 2.196, 4.328], ["Al", 0.999, 0.298, 4.961], ["Al", 2.996, 4.715, 5.581], ["Al", 0.999, 2.818, 6.216], ["Al", 2.996, 0.919, 6.841], ["Al", 0.999, 5.335, 7.479], ["Al", 2.996, 3.441, 8.101], ["Al", 0.999, 1.54, 8.733], ["Al", 2.996, 5.957, 9.369], ["Al", 0.999, 4.067, 10.021], ["Al", 2.996, 2.183, 10.6], ["Al", 0.999, 0.249, 11.29], ["Al", 2.996, 4.703, 11.954], ["Al", 0.999, 2.812, 12.528], ["Al", 2.996, 0.867, 13.041], ["Al", 0.999, 5.402, 14.326], ["Al", 2.996, 3.349, 14.326], ["Al", 2.996, 0.867, 15.611], ["Al", 0.999, 2.812, 16.124], ["Al", 2.996, 4.703, 16.698], ["Al", 0.999, 0.249, 17.362], ["Al", 2.996, 2.183, 18.052], ["Al", 0.999, 4.067, 18.631], ["Al", 2.996, 5.957, 19.283], ["Al", 0.999, 1.54, 19.919], ["Al", 2.996, 3.441, 20.551], ["Al", 0.999, 5.335, 21.173], ["Al", 2.996, 0.919, 21.811], ["Al", 0.999, 2.818, 22.436], ["Al", 2.996, 4.715, 23.071], ["Al", 0.999, 0.298, 23.691], ["Al", 2.996, 2.196, 24.324]], "upper_crystal": {"fills_the_heights_above_A": 24.647, "vectors_A": [[3.9947, 0.0, 0.0], [0.0, 6.3161, 0.0], [-1.9973, 1.8948, 0.6316]], "atoms_A": [["Al", 0.999, 5.369, 21.173]]}}, "run_times": ["r²SCAN relaxation between two leads, in our DFT code (54 atoms): 7 s on one H200.", "r²SCAN transmission in our DFT code (80 atoms): 41 s on one H200.", "PBEsol transmission in our DFT code (80 atoms): 39 s on one H200.", "LAK transmission in our DFT code (80 atoms): 48 s on one H200."]}